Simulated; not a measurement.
{"fragment": "SiBrCl", "formula": "SiBrCl", "face": "ScSi(010)", "about": "Part of a network of reactions for the thermal atomic layer deposition of ScSi on itself. The slab was cut from the crystal at rev-vdW-DF2's lattice (a = 3.975, b = 9.870, c = 3.658 Å), and is 7.6 Å thick, with its lowest 50% of atoms held and Sc and Si outermost. In rev-vdW-DF2 it had the lowest surface energy of 26 endings of 9 low-index faces that aren't polar, each in its smallest cell, at chemical potentials midway between those of the film's equilibria with its two neighbouring solids. In rev-vdW-DF2's tests of this slab with Cl, CO and an adatom, a finer k-mesh than the energies' moved an energy of adsorption by up to 0.01 eV (0.6%), a wider cell (where the site was the same) by 0.007 eV (0.3%), and more held layers by 0.02 eV (1.1%), where the percentages are of those energies' mean size. Its low work function can bring the program's warning of density in the vacuum, but 7.5 Å more vacuum moved the energies of HN(CH₃)₂, CH₃ and Br by at most 0.001 eV (0.1% of their binding).", "method": "Plane-wave PAW DFT. rev-vdW-DF2 made the structures and vibrations, from starts that learned potentials proposed, and r²SCAN+rVV10, optB88-vdW and RPBE are single points on those structures. optB88-vdW is close kin to rev-vdW-DF2, so their agreement shows little, and RPBE has no dispersion, so it binds large fragments too weakly. A star marks what is adsorbed. Each fragment is alone in its cell on a clean face, where a film that grows is crowded and rough. Energies are electronic, with no zero-point energy unless they say so. The slab is Sc32Si32, with its lowest 32 atoms held, in a cell of 1.16 nm² by 25 Å, with a dipole correction. Its k-mesh is 2×2 shifted for structures and 3×3 for energies, which are extrapolated from a Gaussian smearing of 0.2 eV. Each energy had a search for lower electronic states. rev-vdW-DF2's also tested for a magnet, and the other methods have spin only where it found one. Free molecules and solids were relaxed in rev-vdW-DF2 too, in cells and meshes of their own, and each method has one cutoff for them and the slab. Atoms count as bonded within 1.22 times the sum of their covalent radii plus 0.1 Å, and hollows of different stacking aren't told apart. Wavenumbers are with the slab held still, so by the reduced mass the stretch of a bond to one of its atoms is too low, by up to about half where that atom is much the lighter.", "search": "The learned potential PET-MAD relaxed 112 starts, which were made by docking it at random sites. It then tried 64 changes to the lowest. Another learned potential relaxed 144 more starts. DFT relaxed 4 of the proposed structures.", "known_errors": ["Against 9 binding energies of H, O and small molecules on Ru, Rh and Ir, derived from measurements, the mean absolute error was 0.33 eV (29% of the mean size) in rev-vdW-DF2, 0.49 (43%) in r²SCAN+rVV10, 0.33 (29%) in optB88-vdW and 0.29 (25%) in RPBE. In rev-vdW-DF2, all of them were too strong. RPBE's error is mostly that of NH₃ and two alkanes, which it binds too weakly or not at all. In rev-vdW-DF2, 7 differences between them of over 0.2 eV (0.61 on average) were 25% off, and 100% had the right sign. So rev-vdW-DF2 missed our pass mark (0.2 eV and 25%, with differences under 50% off and 85% right in sign). Trends between faces are barely tested. No measured case had a halogen, a precursor or a large ligand, or was on Mo or a compound.", "A random 75 early fragments were searched again, about three times as hard and from another seed. In rev-vdW-DF2 that found a state over 0.1 eV lower (3% of a mean formation energy) in 6 of them, by at most 0.8 eV. The larger ones among them had had about 50 to 65 starts on PET-MAD, where later ones have 112."], "first_starts_that_became_something_else_on_PET-MAD": {"Br* + Cl* + Si*": 108}, "formation_energy_eV": {"reaction": "HCl(g) + SiH4(g) + HBr(g) → SiBrCl* + 3 H2(g)", "rev-vdW-DF2": -3.53, "r²SCAN+rVV10": -3.46, "optB88-vdW": -3.63, "RPBE": -2.57, "range": "1.06 eV, 32% of their mean size (0.17 eV without RPBE)", "signs": "agree"}, "in_rev-vdW-DF2": {"bonded": "Cl to 2 Sc; Si to 4 Sc and 1 Si; Br to 2 Sc", "bonds_to_the_slab_Å": {"Cl1–Sc(s)": [2.69, 2.7], "Si2–Si(s)": [2.4], "Si2–Sc(s)": [3.13, 3.14, 3.17, 3.17], "Br3–Sc(s)": [2.89, 2.9]}, "own_bonds_Å": {"Cl1–Si2": 2.56, "Si2–Br3": 2.74}, "bader_charge_e": -1.48, "bader_charges_e": {"Cl1": -0.74, "Si2": -0.05, "Br3": -0.68}, "work_function_eV": {"clean": 2.93, "with_it": 3.84}, "d_band_centre_of_the_bonded_atoms_when_clean_eV": 1.38, "largest_move_of_a_slab_atom_Å": 0.19, "wavenumbers_cm-1": "34 50 81 106 147 160 167 198 241", "poses_and_their_eV_above_it_on_the_structures_mesh": [["Cl to 2 Sc; Si to 4 Sc and 1 Si; Br to 2 Sc", 0.0], ["Si to 2 Sc and 1 Si; Br to 2 Sc", 0.57]], "structure_Å": "Cl1 0.00 0.00 2.15; Si2 1.86 -1.73 1.85; Br3 3.84 -3.56 2.36; Sc(s) -0.81 -1.63 0.16; Sc(s) 1.55 0.93 0.16; Si(s) 1.85 -1.72 -0.55; Sc(s) 4.51 -1.78 0.17; Sc(s) 2.13 -4.37 0.17"}, "doubts": ["Some of these results are doubtful; see the notes after them."], "notes_on_the_results": {"doubts": ["In DFT 1 of its 4 starts didn't stay whole, and the lowest of those became SiBr* + Cl*, so this minimum may be a high and short-lived one, whose energy is no guide to how strongly the face binds it."]}, "run_times": ["a search for a fragment's poses with the learned potential PET-MAD (67 atoms): 380 s on 16 vCPUs (AMD EPYC).", "relaxations with a learned potential, and not DFT (67 atoms): 30 s on one shared H100.", "rev-vdW-DF2 relaxation of a slab, 5 runs (64 to 67 atoms): 52 to 102 s each on 16 vCPUs (AMD EPYC, Intel Xeon).", "rev-vdW-DF2 single point on a slab, with a search for lower electronic states, 3 runs (64 to 67 atoms): 26 to 242 s each on 16 vCPUs (AMD EPYC, Intel Xeon).", "r²SCAN+rVV10 single point on a slab, with a search for lower electronic states, 2 runs (64 to 67 atoms): 99 to 442 s each on 16 vCPUs (AMD EPYC, Intel Xeon).", "optB88-vdW single point on a slab, with a search for lower electronic states, 2 runs (64 to 67 atoms): 30 to 34 s each on 16 vCPUs (AMD EPYC).", "RPBE single point on a slab, with a search for lower electronic states, 2 runs (64 to 67 atoms): 25 to 48 s each on 16 vCPUs (AMD EPYC, Intel Xeon).", "rev-vdW-DF2 force constants of an adsorbate by finite differences in the DFT code (67 atoms): 415 s on 16 vCPUs (Intel Xeon)."]}